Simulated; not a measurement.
{"formula": "Sc2Ni12Ge7", "space_group": "P-6", "property": "electric field gradients and quadrupole couplings", "method": {"name": "r²SCAN", "program": "our DFT code", "known_error": "In our tests on 74 crystals, 83 quadrupole couplings of various elements lay typically 10% from the measured ones, and within 25% four times in five, though small ones can be far off."}, "notes": ["The gradients are for atoms at rest. Vzz is the tensor's principal value of largest size. A coupling is the size of eQVzz/h, for the isotope's tabulated quadrupole moment Q (Stone, IAEA, INDC(NDS)-0833, 2021). A site's number counts its element's sites in the structure's order.", "The gradient at Ni1, Ni2, Ni3 and Ni4 is less sure than the known error says. In our repeats of gradients over 0.3 × 10²¹ V/m² that passed our other checks, our DFT code's and VASP's sizes differed by over a quarter at 17 of 48 sites of Ni and 12 of 44 of Ir, against 4% of all others."], "structure": {"cell": {"a": 9.341, "c": 3.611}, "sites": [["Sc", "1a", 0, 0, 0], ["Sc", "1d", "1/3", "2/3", 0.5], ["Ni", "3j", 0.1075, 0.3877, 0], ["Ni", "3j", 0.3867, 0.2113, 0], ["Ni", "3k", 0.0459, 0.7624, 0.5], ["Ni", "3k", 0.5429, 0.1172, 0.5], ["Ge", "1e", "2/3", "1/3", 0], ["Ge", "3j", 0.0738, 0.6139, 0], ["Ge", "3k", 0.254, 0.0387, 0.5]], "relaxed_in": "r²SCAN", "starting_structure": "a calculated one from the Alexandria database"}, "values": {"sites": {"Sc1": {"Vzz_1e21_V_per_m2": -0.68, "asymmetry": 0.0, "Vzz_axis": "along c", "isotope": "45Sc", "quadrupole_coupling_size_MHz": 3.63, "highest_NQR_line_MHz": 0.777}, "Sc2": {"Vzz_1e21_V_per_m2": -0.93, "asymmetry": 0.0, "Vzz_axis": "along c", "isotope": "45Sc", "quadrupole_coupling_size_MHz": 4.93, "highest_NQR_line_MHz": 1.06}, "Ni1": {"Vzz_1e21_V_per_m2": -1.62, "asymmetry": 0.56, "isotope": "61Ni", "quadrupole_coupling_size_MHz": 6.34, "highest_NQR_line_MHz": 3.33}, "Ni2": {"Vzz_1e21_V_per_m2": 0.9, "asymmetry": 0.8, "isotope": "61Ni", "quadrupole_coupling_size_MHz": 3.54, "highest_NQR_line_MHz": 1.95}, "Ni3": {"Vzz_1e21_V_per_m2": -1.01, "asymmetry": 0.26, "isotope": "61Ni", "quadrupole_coupling_size_MHz": 3.96, "highest_NQR_line_MHz": 2.0}, "Ni4": {"Vzz_1e21_V_per_m2": 2.54, "asymmetry": 0.71, "isotope": "61Ni", "quadrupole_coupling_size_MHz": 9.94, "highest_NQR_line_MHz": 5.38}, "Ge1": {"Vzz_1e21_V_per_m2": 4.07, "asymmetry": 0.0, "isotope": "73Ge", "quadrupole_coupling_size_MHz": 19.3, "highest_NQR_line_MHz": 3.22}, "Ge2": {"Vzz_1e21_V_per_m2": -5.85, "asymmetry": 0.28, "isotope": "73Ge", "quadrupole_coupling_size_MHz": 27.7, "highest_NQR_line_MHz": 4.59}, "Ge3": {"Vzz_1e21_V_per_m2": 2.92, "asymmetry": 0.26, "isotope": "73Ge", "quadrupole_coupling_size_MHz": 13.9, "highest_NQR_line_MHz": 2.3}}}, "ground_state": {"method": "r²SCAN", "program": "our DFT code", "energy_above_hull_meV_per_atom": 0, "magnetic_order": "none"}, "notes_on_the_results": {"notes": ["At Ni1, Ni2, Ni3, Ni4, Ge1, Ge2 and Ge3, a coarser mesh of k-points may change the gradient by up to a quarter, or by 0.04 × 10²¹ V/m² where it is small."]}, "run_times": {"this_property": ["Our DFT code, r²SCAN single point with electric field gradients, 2 runs (21 atoms): 60 s (378 k-points) and 2.5 min (882 k-points) on 16 vCPUs (Intel Xeon)."]}}